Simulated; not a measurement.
{"formula": "LaGaBi2", "space_group": "P6/mmm", "property": "phonon spectrum", "method": {"name": "harmonic phonons by finite displacements in r²SCAN+rVV10", "program": "The DFT code for the forces and phonopy 4.13 for the interpolation, with our own scripts for the force constants and sums", "known_error": "In our tests on crystals that r²SCAN makes metals without moments, the entropy at 298 K was typically 2% from the measured one and at worst 13% too low (13 crystals), the highest optical frequency at Γ, without any longitudinal shift, typically 4% and at worst 14% (14), and the zone's boundary wasn't tested."}, "notes": ["The force constants are from frozen waves at 4 distinct wavevectors, on a superlattice that is at least 8 Å across. One 10.5 Å across wasn't run, since it might have passed our limits on one calculation's memory, time or number of runs.", "The electrons are smeared by 0.15 eV, which weakens any anomaly that comes from the Fermi surface.", "The sums over the modes are given whether or not the crystal survives to each temperature, and leave out anharmonicity, thermal expansion and the electrons' part.", "The k-points can move a metal's low modes far: in our tests a denser mesh raised one by half in one metal, and made a large imaginary one real in another.", "An instability that the Fermi surface causes between the calculated wavevectors could be missed, as could a weak one to a uniform strain.", "The Debye temperature is that of a Debye spectrum with the same mean frequency, and can lie far from the usual one, which rests on the sound waves.", "The dispersion's lines are in the reciprocal axes of the conventional cell, and run from Γ up to the wave that doubles the primitive cell. A point with * is interpolated, which is least sure for the lowest branches, and can make a real mode imaginary. On a superlattice under 10 Å across, a low mode with * can be off by half or more, as one was in our test of HfVGe.", "The vibrations are calculated without spin–orbit coupling, which can shift them with such heavy atoms."], "caution": "Some of these results are doubtful; see the notes after them.", "values": {"has_imaginary_modes": null, "highest_frequency_cm-1": 257, "optical_frequencies_at_gamma_cm-1": [27, 27, 34, 37, 37, 40, 47, 47, 47, 47, 56, 56, 56, 56, 56, 59, 61, 61, 63, 63, 71, 74, 75, 75, 76, 76, 78, 78, 78, 78, 80, 80, 80, 82, 83, 83, 91, 92, 92, 92, 96, 96, 98, 98, 101, 101, 104, 108, 113, 113, 115, 116, 116, 118, 118, 118, 119, 122, 122, 124, 127, 132, 132, 186, 190, 190, 236, 236, 256], "frequencies_at_zone_boundary_cm-1": {"L": [12, 21, 29, 46, 46, 51, 56, 58, 58, 60, 61, 62, 62, 63, 63, 63, 66, 66, 67, 68, 70, 71, 72, 73, 73, 74, 74, 75, 76, 76, 76, 76, 76, 79, 84, 85, 87, 88, 88, 90, 91, 94, 99, 99, 100, 102, 104, 105, 106, 107, 109, 114, 117, 117, 118, 118, 118, 119, 119, 124, 125, 126, 126, 127, 130, 131, 173, 195, 196, 233, 233, 257], "M": [24, 25, 25, 25, 29, 38, 39, 40, 42, 43, 45, 51, 53, 53, 54, 55, 56, 56, 57, 60, 60, 66, 66, 68, 69, 69, 74, 75, 75, 76, 78, 78, 79, 82, 85, 85, 87, 87, 88, 88, 91, 92, 93, 94, 95, 96, 102, 102, 104, 106, 111, 111, 112, 112, 114, 116, 118, 119, 119, 124, 124, 124, 124, 127, 130, 133, 185, 191, 193, 236, 236, 255], "A": [26, 26, 33, 46, 46, 51, 55, 56, 56, 57, 57, 60, 60, 60, 63, 66, 66, 66, 66, 67, 67, 67, 73, 73, 73, 74, 74, 75, 75, 76, 77, 77, 79, 84, 84, 87, 87, 88, 89, 89, 98, 98, 98, 98, 101, 101, 102, 104, 104, 104, 110, 110, 113, 117, 118, 118, 120, 120, 121, 124, 124, 125, 126, 127, 128, 128, 173, 195, 195, 233, 233, 257]}, "dispersion_cm-1": {"(ζ, 0, 0)": {"ζ = 0": [0, 0, 0, 27, 27, 34, 37, 37, 40, 47, 47, 47, 47, 56, 56, 56, 56, 56, 59, 61, 61, 63, 63, 71, 74, 75, 75, 76, 76, 78, 78, 78, 78, 80, 80, 80, 82, 83, 83, 91, 92, 92, 92, 96, 96, 97, 97, 101, 101, 104, 108, 113, 113, 115, 116, 116, 118, 118, 118, 119, 122, 122, 125, 127, 132, 132, 186, 190, 190, 236, 236, 256], "ζ = 1/4*": [13, 14, 23, 27, 28, 34, 38, 40, 40, 44, 48, 50, 50, 53, 54, 55, 56, 56, 59, 60, 61, 65, 66, 68, 71, 72, 74, 76, 76, 78, 78, 78, 80, 80, 81, 82, 83, 84, 88, 90, 92, 93, 95, 95, 95, 96, 98, 101, 102, 108, 108, 109, 112, 115, 115, 116, 118, 119, 119, 120, 121, 124, 126, 126, 131, 132, 186, 191, 192, 236, 236, 256], "ζ = 1/2": [24, 25, 25, 25, 29, 38, 39, 40, 42, 43, 45, 51, 53, 53, 54, 55, 56, 56, 57, 60, 60, 66, 66, 68, 69, 69, 74, 75, 75, 76, 78, 78, 79, 82, 85, 85, 87, 87, 88, 88, 91, 92, 93, 94, 95, 96, 102, 102, 104, 106, 111, 111, 112, 112, 114, 116, 118, 119, 119, 124, 124, 124, 124, 127, 130, 133, 185, 191, 193, 236, 236, 255]}, "(ζ, ζ, 0)": {"ζ = 0": [0, 0, 0, 27, 27, 34, 37, 37, 40, 47, 47, 47, 47, 56, 56, 56, 56, 56, 59, 61, 61, 63, 63, 71, 74, 75, 75, 76, 76, 78, 78, 78, 78, 80, 80, 80, 82, 83, 83, 91, 92, 92, 92, 96, 96, 97, 97, 101, 101, 104, 108, 113, 113, 115, 116, 116, 118, 118, 118, 119, 122, 122, 125, 127, 132, 132, 186, 190, 190, 236, 236, 256], "ζ = 1/3*": [27, 27, 27, 28, 28, 31, 39, 42, 42, 48, 49, 52, 52, 52, 52, 54, 54, 56, 57, 59, 59, 66, 66, 68, 69, 69, 75, 75, 75, 75, 78, 78, 78, 83, 87, 87, 87, 87, 89, 89, 89, 91, 91, 97, 97, 97, 101, 101, 102, 106, 111, 111, 112, 113, 113, 117, 117, 119, 120, 120, 122, 127, 127, 128, 128, 132, 185, 193, 193, 236, 236, 255], "ζ = 1/2": [24, 25, 25, 25, 29, 38, 39, 40, 42, 43, 45, 51, 53, 53, 54, 55, 56, 56, 57, 60, 60, 66, 66, 68, 69, 69, 74, 75, 75, 76, 78, 78, 79, 82, 85, 85, 87, 87, 88, 88, 91, 92, 93, 94, 95, 96, 102, 102, 104, 106, 111, 111, 112, 112, 114, 116, 118, 119, 119, 124, 124, 124, 124, 127, 130, 133, 185, 191, 193, 236, 236, 255]}, "(0, 0, ζ)": {"ζ = 0": [0, 0, 0, 27, 27, 34, 37, 37, 40, 47, 47, 47, 47, 56, 56, 56, 56, 56, 59, 61, 61, 63, 63, 71, 74, 75, 75, 76, 76, 78, 78, 78, 78, 80, 80, 80, 82, 83, 83, 91, 92, 92, 92, 96, 96, 97, 97, 101, 101, 104, 108, 113, 113, 115, 116, 116, 118, 118, 118, 119, 122, 122, 125, 127, 132, 132, 186, 190, 190, 236, 236, 256], "ζ = 1/4*": [40, 40, 42, 44, 44, 46, 46, 46, 49, 49, 56, 57, 57, 57, 58, 60, 61, 61, 61, 61, 70, 70, 70, 70, 71, 74, 75, 76, 76, 76, 77, 77, 78, 83, 85, 86, 86, 88, 88, 89, 89, 96, 96, 96, 98, 100, 102, 102, 105, 105, 107, 107, 108, 111, 111, 112, 118, 118, 118, 122, 123, 123, 124, 125, 129, 129, 180, 193, 193, 235, 235, 256], "ζ = 1/2": [26, 26, 33, 46, 46, 51, 55, 56, 56, 57, 57, 60, 60, 60, 63, 66, 66, 66, 66, 67, 67, 67, 73, 73, 73, 74, 74, 75, 75, 76, 77, 77, 79, 84, 84, 87, 87, 88, 89, 89, 98, 98, 98, 98, 101, 101, 102, 104, 104, 104, 110, 110, 113, 117, 118, 118, 120, 120, 121, 124, 124, 125, 126, 127, 128, 128, 173, 195, 195, 233, 233, 257]}}, "density_of_states": {"bin_width_cm-1": 20, "percent_of_modes": [0, 5, 17, 24, 17, 18, 11, 0, 1, 3, 0, 3, 1]}, "mean_frequency_cm-1": 94, "mean_frequency_by_element_cm-1": {"La": 101, "Ga": 128, "Bi": 73}, "debye_temperature_of_the_mean_frequency_K": 180, "widest_gap_cm-1": 40, "branch_groups": [{"branches": 66, "range_cm-1": [0, 133], "kinetic_energy_percent": {"Bi": 54, "La": 27, "Ga": 18}}, {"branches": 3, "range_cm-1": [173, 196], "kinetic_energy_percent": {"Ga": 98}}, {"branches": 2, "range_cm-1": [233, 236], "kinetic_energy_percent": {"Ga": 99}}, {"branches": 1, "range_cm-1": [255, 257], "kinetic_energy_percent": {"Ga": 99}}], "zero_point_energy_meV_per_atom": 17.5, "vibrational_free_energy_meV_per_atom": {"50 K": 16, "100 K": 7, "200 K": -25, "298 K": -68, "600 K": -247, "1000 K": -545}, "vibrational_entropy_J_per_K_mol_atoms": {"50 K": 9.5, "100 K": 22.2, "200 K": 37.9, "298 K": 47.6, "600 K": 64.8, "1000 K": 77.5}, "isochoric_heat_capacity_J_per_K_mol_atoms": {"50 K": 14.7, "100 K": 21.1, "200 K": 23.8, "298 K": 24.4, "600 K": 24.8, "1000 K": 24.9}, "isochoric_specific_heat_at_298_K_J_per_g_K": 0.156, "mean_on_site_force_constant_N_per_m": {"La": 90, "Ga": 85, "Bi": 74}, "rms_displacement_along_one_axis_at_298_K_Å": null, "rms_displacement_along_one_axis_at_0_K_Å": null, "rms_displacement_by_axis_at_298_K_Å": null}, "structure": {"cell": {"a": 13.621, "c": 4.364}, "sites": [["La", "6l", 0.2257, 0.4514, 0], ["Ga", "6j", 0.1813, 0, 0], ["Bi", "1b", 0, 0, 0.5], ["Bi", "2d", "1/3", "2/3", 0.5], ["Bi", "3f", 0.5, 0, 0], ["Bi", "6k", 0.3243, 0, 0.5]], "relaxed_in": "r²SCAN+rVV10", "starting_structure": "a measured one from the Crystallography Open Database"}, "ground_state": {"method": "r²SCAN+rVV10", "program": "dft", "energy_above_hull_meV_per_atom": 0, "magnetic_order": "none"}, "notes_on_the_results": {"notes": ["The mode of 12 cm⁻¹ at L is within the calculation's noise of zero, and so might be imaginary.", "The zone's boundary is listed only where a wave doubles the cell. The softest mode there has 68% of its kinetic energy on Bi and 32% on Ga. Ga moves furthest.", "A mode at Γ or on the zone's boundary is too soft, beside the calculation's noise, to be sure of its frequency or that it's real, so the displacements are unsettled and may be far off, and the sums at 50 to 200 K are less sure than the rest."]}, "run_times": {"this_property": ["r²SCAN+rVV10 single point, 43 runs: from 42 s (24 atoms, 192 k-points) to 11 min (48 atoms, 96 k-points) on 16 vCPUs, summing to 4.5 h.", "phonopy, phonon spectrum and thermal properties from given force constants (24 atoms): 2 s on 4 vCPUs (AMD EPYC).", "phonopy, phonon density of states from given force constants (24 atoms): 2 s on 4 vCPUs (AMD EPYC).", "phonopy, phonon dispersion from given force constants (24 atoms): 1 s on 4 vCPUs (AMD EPYC).", "Together these used 72 vCPU-hours."]}}